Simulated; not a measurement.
{"formula": "Cr2GeC", "space_group": "P6_3/mmc", "property": "the elastic constants, and the bulk, shear and Young's moduli", "method": {"name": "small strains, starting from the crystal as relaxed in vdW-DF-cx", "program": "VASP 6.6.1", "run_in": "vdW-DF-cx", "as_run": ["VASP strained the relaxed crystal, in vdW-DF-cx."], "in_general": "The cell is strained slightly along each independent direction, its atoms are relaxed, and the elastic constants are read from the stresses, in the ground state's own method and magnetic order. The moduli are Hill's means for a dense polycrystal at 0 K. They say how a perfect crystal gives at first, and nothing of when it yields or breaks. Our DFT code, VASP or ABINIT gives the forces and stresses, and our own scripts fit the constants to them. Outside our DFT code they also relax the atoms, and they correct VASP's stress for its cutoff."}, "notes": ["VASP strained the relaxed crystal, in vdW-DF-cx."], "values": {"bulk_modulus_in_GPa": 203, "shear_modulus_in_GPa": 93, "Young's_modulus_in_GPa": 242}, "structure": {"cell": {"a": 2.918, "c": 11.879}, "sites": [["Cr", "4f", "1/3", "2/3", 0.5863], ["Ge", "2c", "1/3", "2/3", 0.25], ["C", "2a", 0, 0, 0]], "relaxed_in": "vdW-DF-cx", "starting_structure": "a calculated one from the Materials Project"}, "notes_on_the_results": {"notes": ["Elastic constants in GPa (atoms relaxed under strains of about 2%, x along a and y in the plane of a and b, averaged over magnetic domains): C₁₁ = 304, C₁₂ = 139, C₁₃ = 147, C₃₃ = 359, C₄₄ = 104.", "A polycrystal, by Hill's mean: bulk modulus 203 GPa, shear modulus 92.9 GPa, Young's modulus 242 GPa, Poisson's ratio 0.30."]}, "run_times": {"this_calculation": ["The learned potential PET-OMat, finite-difference Hessian to precondition DFT's relaxation, 7 runs (16 atoms): 7 to 8 s each on 4 vCPUs (Intel Xeon), summing to 54 s.", "VASP, vdW-DF-cx relaxation in a fixed cell for the elastic constants, 7 runs (16 atoms, 1,200 k-points, spin-polarised): from 34 min (2 steps) to 2.8 h (3 steps) on 32 vCPUs, summing to 15 h.", "Together these used 483 vCPU-hours."]}}